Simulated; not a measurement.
{"title": "Diffusion of O through orthorhombic MoN, as an interstitial", "series": ["Light impurities in orthorhombic MoN, between the sites", "O in conducting nitrides, between the sites"], "method": "Plane-wave PAW DFT in VASP 6.6.1, in a neutral periodic cell of the ideal crystal, of fixed size, with no spin–orbit coupling. The supercells have no spin, though PBEsol tested the guest's main structures for a moment. The learned potentials PET-MAD-S 1.6 and PET-OMAD-S 1.0 proposed structures and shaped the optimiser's steps, and give none of the values. r²SCAN relaxed them with quicker settings: a coarse 2×2×2 k-mesh, a smearing of 0.2 eV, a cutoff of 400 eV, and softer PAW datasets, some with fewer semicore shells. Those also gave the guest's force constants, by central differences with the host held still. Its final energies are single points at 500 eV, with the recommended or harder datasets, on a 6×6×5 mesh in the coarse mesh's density (Harris's energy), extrapolated from a smearing of 0.1 eV to none. For those each structure was given any symmetry that it had within 0.1 Å, and stretched to those datasets' lattice, which was relaxed at 800 eV. r²SCAN+rVV10, PBEsol and RPBE gave single points at those structures on the coarse mesh, stretched to each one's own lattice (for r²SCAN+rVV10 only to first order, by the pressure), and take r²SCAN's correction for the mesh and its force constants. Each relaxed its own gases and elements.", "search": "Between them the potentials found 46 forms and tried 251 paths. r²SCAN's runs on those that could matter numbered 87 for single points, 3 for relaxations and 14 for searches for saddles. Each new saddle that converged was followed down to its ends. Twenty random cases were searched again, harder and from another seed but with the same potentials. They gave no path that was over 0.02 eV (1%) lower. The guest may push out a host atom that stays near, but the crystal has no other defect. In a real film, grain boundaries are often much faster than the lattice.", "definitions": "A migration barrier is the highest saddle of the lowest path found on which the guest can travel without end in those directions, over its lowest form. Directions are on the conventional cell's three axes. The diffusivity is a lone interstitial's, from harmonic transition-state theory for each hop found, summed over the crystal's network of them. It counts only the guest's own vibrations, and leaves out the host's, tunnelling, recrossing, expansion, melting and changes of phase. The theory fails where a barrier is under a few kT, and an error of 0.1 eV is 0.75 decades at 400 °C. The activation energy and D₀ are those of the tangent to ln D against 1/kT. The permeability is the interstitials' steady flux times a film's thickness, with 1 bar of each named gas on one side and no guest on the other. It assumes a dilute solution, surfaces in equilibrium with the gases, and that no compound of the guest forms, so under a reactive gas it's only a coefficient, to be scaled down to the guest's real activity. A relaxation volume is the defect's swelling of the crystal at a fixed shape: the rise in the cell's pressure times its volume, over the bulk modulus for an even scaling of the perfect crystal. A free crystal's can differ much where the crystal is anisotropic or its atoms shift under pressure, and a small one even in sign. The strain energy is roughly what the even swelling would release, and hasn't been taken off.", "known_errors": "The main method was set against measurements of B, C, N or O in compounds: 1 of its activation energies was off by 8% (0.17 eV too high). That had too few cases for a verdict. Any other quantity here is unchecked. In tests, a still finer mesh moved barriers by up to 0.04 eV (3%) in eight cases, harder datasets at 600 eV by up to 0.01 eV (1%) in six, and a self-consistent density by as much in five. The fine mesh's own correction can be 0.2 eV (about 10%), so the path that the coarse one chose may not be quite the lowest. The cell's size wasn't tested. Relaxation volumes come from the coarse mesh, and were up to 12% off for five interstitials, and probably about 20% for copper's vacancy, though one doubtful test gave 50%. A hop that seemed to lie well under the highest had only one single point, which can miss its top.", "doubts": ["Some of these results are doubtful; see the notes after them."], "host": {"name": "orthorhombic MoN", "structure": "MnP type, a distortion of the NiAs stacking, as a model of the hexagonal δ phase, which is unstable at 0 K in r²SCAN", "space_group": "Pnma (62)", "r²SCAN lattice constants, Å": [5.625, 2.857, 5.024], "r²SCAN bulk modulus, under a uniform stretch with no relaxation, GPa": 370, "supercell": "96 sites, about 10 Å or more from their images", "formation energy, eV per atom": {"r²SCAN": -0.5, "r²SCAN+rVV10": -0.58, "PBEsol": -0.61, "RPBE": -0.23}, "r²SCAN mean Bader charges, e": {"Mo": 1.46, "N": -1.46}}, "traps": "In r²SCAN, the N vacancy binds this guest by 4.42 eV. With vacancies in equilibrium, r²SCAN has at most about 10^-17 of the guests as interstitials at 400 °C. So a measured diffusivity would be that much lower, unless the guest moves faster with vacancies, which wasn't calculated. Such traps lower the effective diffusivity, but not the steady permeation by interstitials.", "values": {"migration barrier along [0 1 0], eV": {"static": {"r²SCAN": 2.57, "r²SCAN+rVV10": 2.61, "PBEsol": 2.62, "RPBE": 2.31}, "with zero-point energies": {"r²SCAN": 2.58, "r²SCAN+rVV10": 2.62, "PBEsol": 2.63, "RPBE": 2.32}}, "migration barrier in all three dimensions, eV": {"static": {"r²SCAN": 3.18, "r²SCAN+rVV10": 3.17, "PBEsol": 3.28, "RPBE": 3.17}, "with zero-point energies": {"r²SCAN": 3.21, "r²SCAN+rVV10": 3.2, "PBEsol": 3.31, "RPBE": 3.2}}, "agreement": "r²SCAN, r²SCAN+rVV10, PBEsol and RPBE put the lowest static barrier from 2.31 to 2.62 eV, a spread of 12% of r²SCAN's value.", "diffusivity in the fastest direction": {"direction, in r²SCAN at 400 °C": "along [0 1 0]", "log₁₀ D, with D in m²/s": {"100 °C": {"r²SCAN": -42.2, "r²SCAN+rVV10": -42.7, "PBEsol": -42.9, "RPBE": -38.7}, "400 °C": {"r²SCAN": -26.6, "r²SCAN+rVV10": -26.9, "PBEsol": -27.1, "RPBE": -24.7}, "800 °C": {"r²SCAN": -19.3, "r²SCAN+rVV10": -19.5, "PBEsol": -19.7, "RPBE": -18.2}}, "activation energy at 400 °C, eV": {"r²SCAN": 2.6, "r²SCAN+rVV10": 2.64, "PBEsol": 2.64, "RPBE": 2.33}, "log₁₀ D₀ at 400 °C, with D₀ in m²/s": {"r²SCAN": -7.1, "r²SCAN+rVV10": -7.1, "PBEsol": -7.3, "RPBE": -7.3}}, "diffusivity in the slowest direction": {"direction, in r²SCAN at 400 °C": "along [1 0 0]", "log₁₀ D, with D in m²/s": {"100 °C": {"r²SCAN": -50.1, "r²SCAN+rVV10": -49.9, "PBEsol": -51.4, "RPBE": -49.9}, "400 °C": {"r²SCAN": -30.8, "r²SCAN+rVV10": -30.8, "PBEsol": -31.6, "RPBE": -30.8}, "800 °C": {"r²SCAN": -22.0, "r²SCAN+rVV10": -21.9, "PBEsol": -22.5, "RPBE": -21.9}}, "activation energy at 400 °C, eV": {"r²SCAN": 3.19, "r²SCAN+rVV10": 3.18, "PBEsol": 3.28, "RPBE": 3.18}, "log₁₀ D₀ at 400 °C, with D₀ in m²/s": {"r²SCAN": -7.0, "r²SCAN+rVV10": -7.0, "PBEsol": -7.0, "RPBE": -7.0}}, "log₁₀ of the permeability in the fastest direction, in atoms m⁻¹ s⁻¹": {"under O₂": {"100 °C": {"r²SCAN": -29.2, "r²SCAN+rVV10": -29.6, "PBEsol": -35.4, "RPBE": -32.5}, "400 °C": {"r²SCAN": -8.4, "r²SCAN+rVV10": -8.7, "PBEsol": -11.9, "RPBE": -10.3}, "800 °C": {"r²SCAN": 1.3, "r²SCAN+rVV10": 1.1, "PBEsol": -1.0, "RPBE": 0.1}}, "under H₂O and H₂": {"100 °C": {"r²SCAN": -57.5, "r²SCAN+rVV10": -57.9, "PBEsol": -65.8, "RPBE": -59.2}, "400 °C": {"r²SCAN": -23.0, "r²SCAN+rVV10": -23.2, "PBEsol": -27.6, "RPBE": -24.0}, "800 °C": {"r²SCAN": -6.8, "r²SCAN+rVV10": -6.9, "PBEsol": -9.8, "RPBE": -7.5}}}}, "the lowest form, in r²SCAN": {"form": "The guest is on a site of N, 0.05 Å from its centre. Site with no atom of its own within 0.7 Å: N (3.4 Å from the guest). An atom of N (2.8 Å from the guest) lies off the sites, or shares one. An atom of N (3.9 Å from the guest) lies off the sites, or shares one.", "guest's nearest atoms' distances, Å": {"Mo": [2.23, 2.26, 2.29, 2.29, 2.36, 2.37], "N": [2.75, 2.83, 2.84, 2.85]}, "guest's Bader charge, e": -1.28, "guest's Bader volume, Å³": 9.8, "quanta of the guest's vibrations, meV": [37, 46, 53], "relaxation volume, Å³": 11.3, "strain energy of the fixed cell, eV": 0.15, "atoms around the guest (x y z from it, Å)": "Mo 1.32 1.53 0.93; Mo 1.35 -1.54 0.96; Mo 1.31 -0.08 -1.87; Mo -1.55 1.54 0.71; Mo -1.45 -1.57 1.00; Mo -1.50 0.21 -1.82; N -2.23 -1.38 -0.83; N -0.01 -2.83 -0.07; N -0.20 1.43 2.44; N -0.01 2.85 -0.10; N -0.05 -1.44 2.58; N -0.07 1.47 -2.57; N -0.20 -1.42 -2.61; N 2.60 -1.43 -0.82; N 2.61 1.43 -0.90; N 2.75 0.03 1.65; N -2.83 -0.02 1.62; N -3.02 1.40 -0.85; Mo 1.31 0.07 3.18"}, "the highest saddle for travel along [0 1 0], in r²SCAN": {"on a hop in which": "the guest moves 1.74 Å", "form": "The guest lies 1.32 Å from the nearest site, which is one of Mo.", "guest's nearest atoms' distances, Å": {"Mo": [1.8, 1.8], "N": [2.25, 2.25]}, "guest's Bader charge, e": -1.04, "guest's Bader volume, Å³": 8.1, "quanta of the guest's vibrations across the path, meV": [51, 104], "relaxation volume, Å³": 14.9, "strain energy of the fixed cell, eV": 0.26, "atoms around the guest (x y z from it, Å)": "Mo 0.05 -0.96 1.52; Mo -0.05 0.96 -1.52; N 2.05 0.78 0.49; N -2.05 -0.78 -0.49; Mo 0.00 2.24 1.18; Mo 0.00 -2.24 -1.18; N -1.31 0.69 2.14; N 1.31 -0.69 -2.14; N 1.51 -2.13 0.42; N -1.51 2.13 -0.42; Mo -2.83 -0.68 1.39; Mo 2.83 0.68 -1.39; Mo 2.88 -0.81 1.42; Mo -2.88 0.81 -1.42; N -1.39 -2.18 2.15; N 1.39 2.18 -2.15; N 1.41 -0.74 3.03; N -1.41 0.74 -3.03"}, "the highest saddle for travel in all three dimensions, in r²SCAN": {"on a hop in which": "an atom of N moves 1.04 Å", "form": "The guest lies 0.71 Å from the nearest site, which is one of N. Site with no atom of its own within 0.7 Å: N (0.7 Å from the guest). An atom of N (1.4 Å from the guest) lies off the sites, or shares one.", "guest's nearest atoms' distances, Å": {"N": [1.35]}, "guest's Bader charge, e": -0.9, "guest's Bader volume, Å³": 7.0, "quanta of the guest's vibrations, meV": [52, 57, 102], "relaxation volume, Å³": 11.6, "strain energy of the fixed cell, eV": 0.16, "atoms around the guest (x y z from it, Å)": "N -0.14 1.24 0.51; Mo 1.28 -1.01 1.29; Mo 1.25 0.54 -1.64; Mo -1.67 -0.97 1.03; Mo -1.67 0.49 -1.41; N -0.10 -2.29 0.25; N -0.28 -0.82 -2.32; N 2.56 -0.82 -0.54; N -0.29 -0.79 2.71; Mo 1.25 2.24 1.35; Mo 1.19 -2.20 -1.52; Mo -1.69 2.23 0.97; Mo -1.63 -2.17 -1.27; N -0.27 2.04 -2.19; N 2.46 2.07 -0.52; N -3.18 -0.81 -0.54; N 2.64 0.64 1.98"}, "path": {"about": "These hops can be repeated without end, with any steps between forms that differ by under 0.35 Å, which are taken to have no barrier and aren't listed. Energies here are r²SCAN's with the quicker settings, which can be 0.1 eV or more off, over form A, which is the lowest. A form with no energy wasn't fully relaxed in DFT, and its shape may be a learned potential's. A is in none of these hops, so the barrier includes their forms' height over it, and reaching them from A may cost more.", "forms": {"A": {"energy, eV": 0.0, "form": "The guest is on a site of N, 0.05 Å from its centre. Site with no atom of its own within 0.7 Å: N (3.4 Å from the guest). An atom of N (2.8 Å from the guest) lies off the sites, or shares one. An atom of N (3.9 Å from the guest) lies off the sites, or shares one.", "guest's nearest atoms' distances, Å": {"Mo": [2.23, 2.26, 2.29, 2.29, 2.36, 2.37], "N": [2.75, 2.83, 2.84, 2.85]}}, "B": {"energy, eV": null, "form": "The guest lies 1.15 Å from the nearest site, which is one of N. Site with no atom of its own within 0.7 Å: N (1.2 Å from the guest). An atom of N (2.0 Å from the guest) lies off the sites, or shares one.", "guest's nearest atoms' distances, Å": {"Mo": [1.91, 1.93, 1.93], "N": [2.02]}}}, "hops": [{"from": "B", "to": "B", "in which": "the guest moves 1.74 Å", "top, eV": 2.46}]}, "notes_on_the_results": {"doubts": ["In the lowest interstitial at least one of the host's atoms has left its own site, which may take a high barrier. The values assume that such an atom stays near, though it may go off altogether and leave the guest with a vacancy. By the quicker settings, the guest in the undisturbed crystal lies about 2.4 eV higher, and would have a higher solution energy, a stronger binding to vacancies and perhaps a lower barrier, by up to that much.", "The fixed cell holds 0.26 eV of strain with the highest saddle, and in a larger one its energy would probably be lower by half of that or more.", "At a limiting saddle it's mostly the host's atoms that move, so its prefactor assumes a quantum of 20 meV for them.", "The barrier of a further direction rests on a hop that DFT checked only by single points, as no descent from a saddle confirmed it. No path was found without that hop."]}, "run_times": ["a perfect crystal, relaxed in r²SCAN in VASP, 3 runs (1 to 8 atoms): 80 to 1,858 s each on 32 vCPUs (AMD EPYC).", "a perfect crystal, relaxed in PBEsol in VASP, 2 runs (1 to 8 atoms): 40 to 996 s each on 32 vCPUs (AMD EPYC).", "a perfect crystal, relaxed in RPBE in VASP, 2 runs (1 to 8 atoms): 49 to 1,323 s each on 32 vCPUs (AMD EPYC).", "a perfect crystal, relaxed in r²SCAN+rVV10 in VASP, 2 runs (1 to 8 atoms): 50 to 1,572 s each on 32 vCPUs (AMD EPYC).", "a reference gas, relaxed in r²SCAN in VASP, with its vibrations, 4 runs (2 to 3 atoms): 197 to 478 s each on 16 vCPUs (AMD EPYC).", "a reference gas, relaxed in PBEsol in VASP, with its vibrations, 4 runs (2 to 3 atoms): 131 to 297 s each on 16 vCPUs (AMD EPYC, Intel Xeon).", "a reference gas, relaxed in RPBE in VASP, with its vibrations, 4 runs (2 to 3 atoms): 90 to 297 s each on 16 vCPUs (AMD EPYC, Intel Xeon).", "a reference gas, relaxed in r²SCAN+rVV10 in VASP, with its vibrations, 4 runs (2 to 3 atoms): 550 to 1,448 s each on 16 vCPUs (AMD EPYC).", "single points in r²SCAN and r²SCAN+rVV10 in VASP, with Bader charges by critic2, and r²SCAN's levels on the fine mesh, 8 runs (96 to 97 atoms): 3,830 to 10,245 s each on 32 vCPUs (AMD EPYC, Intel Xeon).", "a PBEsol single point in VASP, on the coarse mesh, 8 runs (96 to 97 atoms): 444 to 944 s each on 16 vCPUs (AMD EPYC, Intel Xeon).", "a RPBE single point in VASP, on the coarse mesh, 8 runs (96 to 97 atoms): 532 to 851 s each on 16 vCPUs (AMD EPYC, Intel Xeon).", "a search for forms and paths with the learned potential PET-MAD-S 1.6, which only proposes structures (97 atoms): 5,838 s on 8 vCPUs (AMD EPYC).", "a search for forms and paths with the learned potential PET-OMAD-S 1.0, which only proposes structures (97 atoms): 2,839 s on 8 vCPUs (AMD EPYC).", "the choice of the next runs, with any further paths from the learned potential PET-MAD-S 1.6, 18 runs: 2 to 870 s each on 4 vCPUs (AMD EPYC, Intel Xeon).", "a r²SCAN single point in VASP, to screen a proposed structure, 87 runs (97 atoms): 360 to 879 s each on 16 vCPUs (AMD EPYC, Intel Xeon).", "a r²SCAN relaxation in VASP, with the guest's force constants, 3 runs (97 atoms): 2,897 to 4,107 s each on 32 vCPUs (AMD EPYC).", "a r²SCAN search for a saddle in VASP, with the guest's force constants and a descent to its ends, 11 runs (97 atoms): 2,422 to 15,593 s each on 32 vCPUs (AMD EPYC, Intel Xeon).", "a r²SCAN search for a saddle in VASP, from an elastic band, with the guest's force constants and a descent to its ends, 3 runs (97 atoms): 2,225 to 16,036 s each on 32 vCPUs (AMD EPYC, Intel Xeon).", "PBEsol single points in VASP, with and without spin, 2 runs (97 atoms): 1,026 to 1,131 s each on 16 vCPUs (AMD EPYC, Intel Xeon)."]}